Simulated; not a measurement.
{"formula": "GaAs", "crystal": "GaAs", "space_group": "F-43m", "property": "how much a point defect lowers the lattice thermal conductivity", "of": {"defect": "Br on As's site", "site": "4c (0.25, 0.25, 0.25)", "charge": 2, "unpaired_electrons": 0, "guest's_distance_from_that_site_in_r²SCAN_Å": 0.0, "masses_amu": {"Br": 79.9, "As": 74.9}, "1e20_per_cm3_as_percent_of_the_atoms": 0.23}, "series": ["Defects on As's site in GaAs, at a charge of +2, as scatterers of heat", "Br on As's site in GaAs, at each charge, as a scatterer of heat", "Br on As's site in different crystals, at a charge of +2, as a scatterer of heat"], "method": {"programs": "VASP 6.6.1 for the forces, phono3py 4.13 for three-phonon scattering and the Boltzmann equation, FourPhonon 1.3 for four-phonon scattering, and our own scripts for the sum over the three lowest branches, isotope scattering (by Tamura's formula), relaxations, force constants and T-matrix", "steps": ["The defect's spin and starting structure were taken from a separate search of ours in VASP, among several structures. By that search's energies in r²SCAN, set against HSE06's band edges, this is its stable charge for Fermi levels from 0 to 1.21 eV above the valence-band top, in a gap of 1.36 eV.", "It was relaxed in r²SCAN in supercells of 64 and 216 sites, and from r²SCAN's structure in HSE06 and in PBEsol in 64, each at that method's own lattice constants, in a uniform background charge. Since one k-point can distort a defect in the small supercell, r²SCAN relaxed it there with 4 symmetric ones, and the force that one alone then leaves was taken out of the other two methods' relaxations. Its distances and stretching constants are given for the large supercell in r²SCAN, and for the small one in the other two.", "In each of those, force constants were calculated for the guest and its first neighbours, and for any far-moved or spin-bearing atoms and their neighbours, by moves of ±0.02 Å, with symmetry used for equivalent atoms. In r²SCAN's small supercell that was done for the nearest 17 atoms, out to about the second neighbours, and every method takes the outer ones' part from there. HSE06 and PBEsol take the change from the small supercell to the large one from r²SCAN. Further out, to about 11 Å, the change in the force constants comes from the defect's strain and the pure crystal's third-order constants.", "Each phonon's rate of scattering is the T-matrix's, which holds to all orders for one defect in an endless crystal (after Mingo and others, 2010). It's averaged over the defect's orientations, multiplied by the concentration, and added to the phonon's other rates. A rate that is given for a frequency is a weighted mean over the phonons within about 12% of it, each scaled to it as the fourth power (or within about 20% and as the square, for the pure crystal's). So near a sharp resonance it can be far from the rate at that very frequency. Mass and bonds interfere, so their separate parts don't add up to the whole. A resonance here is a frequency at which one scattering channel's phase shift rises through an odd multiple of π/2, where that channel scatters as strongly as it can. It may be sharp or very broad, and is counted only if the shift goes on by at least 0.1π before it falls back. The shifts are found with the crystal's spectrum smoothed over about 0.2% of its highest frequency, so a resonance that needs a sharper feature of that spectrum, such as a flat band's edge, isn't counted. In 200 tests on coarser grids of frequencies and wavevectors, 96% gave the same result within 3%. In the others the lowest resonance moved by up to 60%, or was found on only one grid.", "The pure crystal was relaxed in each method, at 0 K and with no thermal expansion. HSE06's was relaxed in r²SCAN with the hybrid's change in the forces and stress added, as found in a supercell of 64 atoms.", "Its harmonic force constants come from moving each atom by ±0.02 Å, in r²SCAN in a supercell of 216 atoms. HSE06's and PBEsol's are those, plus the method's own difference from r²SCAN in 64 atoms. Each supercell has one k-point, away from Γ, and a cutoff of 420 eV. The host's Ga has its d shell in the PAW core. The dipoles' long-range part has VASP's Born charges in PBEsol, and the electronic permittivity in r²SCAN from our DFT code. It's multiplied by 1.01 in HSE06 and 0.88 in PBEsol, as fitted to their distant force constants.", "Its third- and fourth-order constants were fitted to the forces in small, randomly shaken supercells, in r²SCAN and in PBEsol. HSE06 has no fit of its own. It takes r²SCAN's, with the third order multiplied by 1.03, the ratio of the two methods' cubic forces in one shaken supercell.", "The conductivity is the lattice's alone, with three-phonon, four-phonon and natural isotope scattering, and is a mean over directions unless one is named. Relaxation times were summed over a mesh of 29,791 wavevectors, except in the three lowest branches, which our own script summed over 6,000 distinct ones that crowd towards Γ. There the three- and four-phonon rates are interpolated, with the three-phonon ones near Γ calculated on meshes two and four times as fine. For longer waves than were calculated, both are taken to fall as the square of the frequency. What the full solution of the Boltzmann equation adds to the relaxation times' result was taken from a mesh of 9,261 wavevectors, and the tunnelling between branches was added."], "known_error": "This method missed our pass mark against measurements at 300 K. For 11 impurities that give few free carriers, r²SCAN's added thermal resistivity is typically off by a factor of 1.6, either way, where the mark was 1.5. The worst three are off by 2.5 to 3, and the conductivity itself typically by 22%. Of 21 pairs of their samples that differ clearly, 15 are in the right order. A twelfth impurity gave no result. It's much worse for dopants that give free carriers. For five in Si, 3C-SiC and GaN, the measured added resistivity is typically four times r²SCAN's, and can be far more, probably because the carriers' own scattering is left out. So these values aren't those of a crystal with that many free carriers. The change in the force constants is cut off beyond the nearest atoms, in every method alike. Against r²SCAN's own forces for a frozen sound wave, on ten dopants, that put the bonds' part of the scattering off by about 10% in the middle of the acoustic band, and by a typical factor of 1.5 (2.7 at worst) at the lowest frequencies tested, either way. Against published calculations of 12 defects, r²SCAN's added resistivity is within 40% for nine. For three shallow dopants it's about two to four times smaller than theirs, which we haven't explained."}, "results": {"r²SCAN": {"mean_conductivity_at_300_K_without_free_carriers_W_per_m_K": {"pure": 43.2, "1e17 per cm³": 43.1, "1e18 per cm³": 42.7, "1e19 per cm³": 39.2, "1e20 per cm³": 25.3, "1e21 per cm³": 10.6}, "defects_per_cm3_that_lower_it_by": {"a tenth": 1.1e+19, "half": 1.6e+20}, "with_1e20_defects_per_cm3": {"fall_at_300_K_percent": 41, "added_thermal_resistivity_at_300_K_m_K_per_kW": 16, "conductivity_at_300_K_with_part_of_the_scattering_W_per_m_K": {"the change of mass alone": 43.1, "the change of the bonds alone": 25.3}, "other_conductivities_W_per_m_K": {"at 200 K": {"pure": 70.5, "with_defects": 35.0}, "at 400 K": {"pure": 30.7, "with_defects": 20.0}, "at 600 K": {"pure": 19.0, "with_defects": 14.0}, "with boundaries that limit free paths to 20 nm, at 300 K": {"pure": 7.19, "with_defects": 5.58}, "with boundaries that limit free paths to 100 nm, at 300 K": {"pure": 16.6, "with_defects": 10.4}, "with boundaries that limit free paths to 1000 nm, at 300 K": {"pure": 31.2, "with_defects": 17.1}}, "below_which_half_of_the_heat_is_carried_by_relaxation_times_at_300_K": {"frequency_THz": {"pure": 1.8}, "free_path_nm": {"pure": 190}}, "mean_scattering_rates_of_phonons_at_300_K_per_ns": {"0.5 THz": {"by_the_defects": 0.053, "by_their_mass_alone": 5.6e-05, "by_their_bonds_alone": 0.053, "in_the_pure_crystal": 2.2}, "1 THz": {"by_the_defects": 1.1, "by_their_mass_alone": 0.0011, "by_their_bonds_alone": 1.1, "in_the_pure_crystal": 4.8}, "1.5 THz": {"by_the_defects": 9.4, "by_their_mass_alone": 0.008, "by_their_bonds_alone": 9.4, "in_the_pure_crystal": 9.0}, "2 THz": {"by_the_defects": 38, "by_their_mass_alone": 0.058, "by_their_bonds_alone": 38, "in_the_pure_crystal": 30}, "3 THz": {"by_the_defects": 61, "by_their_mass_alone": 0.094, "by_their_bonds_alone": 66, "in_the_pure_crystal": 49}, "4 THz": {"by_the_defects": 91, "by_their_mass_alone": 0.036, "by_their_bonds_alone": 91, "in_the_pure_crystal": 85}}}, "lowest_resonance": {"frequency_THz": 2.9}, "the_guest's_neighbours": [{"to": "4 Ga", "distance_Å": 2.79, "stretching_constant_eV_per_Å2": 0.1}], "As's_neighbours_in_the_pure_crystal": [{"to": "4 Ga", "distance_Å": 2.46, "stretching_constant_eV_per_Å2": 5.9}], "principal_stiffnesses_against_moving_that_atom_alone_eV_per_Å2": {"Br": [2.7, 2.7, 2.7], "As in the pure crystal": [11.4, 11.4, 11.4]}}, "HSE06": {"mean_conductivity_at_300_K_without_free_carriers_W_per_m_K": {"pure": 46.9, "1e17 per cm³": 46.9, "1e18 per cm³": 46.3, "1e19 per cm³": 42.0, "1e20 per cm³": 26.4, "1e21 per cm³": 11.0}, "defects_per_cm3_that_lower_it_by": {"a tenth": 9.6e+18, "half": 1.4e+20}, "with_1e20_defects_per_cm3": {"fall_at_300_K_percent": 44, "added_thermal_resistivity_at_300_K_m_K_per_kW": 16, "conductivity_at_300_K_with_part_of_the_scattering_W_per_m_K": {"the change of mass alone": 46.8, "the change of the bonds alone": 26.4}, "other_conductivities_W_per_m_K": {"at 200 K": {"pure": 76.5, "with_defects": 36.4}, "at 400 K": {"pure": 33.4, "with_defects": 21.0}, "at 600 K": {"pure": 20.8, "with_defects": 14.8}, "with boundaries that limit free paths to 20 nm, at 300 K": {"pure": 7.42, "with_defects": 5.71}, "with boundaries that limit free paths to 100 nm, at 300 K": {"pure": 17.3, "with_defects": 10.6}, "with boundaries that limit free paths to 1000 nm, at 300 K": {"pure": 33.3, "with_defects": 17.5}}, "below_which_half_of_the_heat_is_carried_by_relaxation_times_at_300_K": {"frequency_THz": {"pure": 1.8}, "free_path_nm": {"pure": 220}}, "mean_scattering_rates_of_phonons_at_300_K_per_ns": {"0.5 THz": {"by_the_defects": 0.055, "by_their_mass_alone": 5.3e-05, "by_their_bonds_alone": 0.055, "in_the_pure_crystal": 1.9}, "1 THz": {"by_the_defects": 1.1, "by_their_mass_alone": 0.001, "by_their_bonds_alone": 1.1, "in_the_pure_crystal": 4.4}, "1.5 THz": {"by_the_defects": 9.7, "by_their_mass_alone": 0.0073, "by_their_bonds_alone": 9.7, "in_the_pure_crystal": 7.9}, "2 THz": {"by_the_defects": 44, "by_their_mass_alone": 0.053, "by_their_bonds_alone": 44, "in_the_pure_crystal": 27}, "3 THz": {"by_the_defects": 55, "by_their_mass_alone": 0.1, "by_their_bonds_alone": 64, "in_the_pure_crystal": 50}, "4 THz": {"by_the_defects": 97, "by_their_mass_alone": 0.033, "by_their_bonds_alone": 97, "in_the_pure_crystal": 70}}}, "lowest_resonance": {"frequency_THz": 2.7}, "the_guest's_neighbours": [{"to": "4 Ga", "distance_Å": 2.77, "stretching_constant_eV_per_Å2": 0.1}], "As's_neighbours_in_the_pure_crystal": [{"to": "4 Ga", "distance_Å": 2.45, "stretching_constant_eV_per_Å2": 6.1}], "principal_stiffnesses_against_moving_that_atom_alone_eV_per_Å2": {"Br": [2.7, 2.7, 2.7], "As in the pure crystal": [11.9, 11.9, 11.9]}}, "PBEsol": {"mean_conductivity_at_300_K_without_free_carriers_W_per_m_K": {"pure": 36.9, "1e17 per cm³": 36.9, "1e18 per cm³": 36.6, "1e19 per cm³": 33.9, "1e20 per cm³": 23.0, "1e21 per cm³": 10.1}, "defects_per_cm3_that_lower_it_by": {"a tenth": 1.3e+19, "half": 2e+20}, "with_1e20_defects_per_cm3": {"fall_at_300_K_percent": 38, "added_thermal_resistivity_at_300_K_m_K_per_kW": 16, "conductivity_at_300_K_with_part_of_the_scattering_W_per_m_K": {"the change of mass alone": 36.9, "the change of the bonds alone": 23.0}, "other_conductivities_W_per_m_K": {"at 200 K": {"pure": 61.0, "with_defects": 32.5}, "at 400 K": {"pure": 26.2, "with_defects": 17.9}, "at 600 K": {"pure": 16.1, "with_defects": 12.4}, "with boundaries that limit free paths to 20 nm, at 300 K": {"pure": 6.14, "with_defects": 4.93}, "with boundaries that limit free paths to 100 nm, at 300 K": {"pure": 13.6, "with_defects": 9.08}, "with boundaries that limit free paths to 1000 nm, at 300 K": {"pure": 25.8, "with_defects": 15.1}}, "below_which_half_of_the_heat_is_carried_by_relaxation_times_at_300_K": {"frequency_THz": {"pure": 1.6}, "free_path_nm": {"pure": 250}}, "mean_scattering_rates_of_phonons_at_300_K_per_ns": {"0.5 THz": {"by_the_defects": 0.065, "by_their_mass_alone": 7e-05, "by_their_bonds_alone": 0.065, "in_the_pure_crystal": 1.9}, "1 THz": {"by_the_defects": 1.4, "by_their_mass_alone": 0.0014, "by_their_bonds_alone": 1.4, "in_the_pure_crystal": 5.0}, "1.5 THz": {"by_the_defects": 14, "by_their_mass_alone": 0.013, "by_their_bonds_alone": 14, "in_the_pure_crystal": 11}, "2 THz": {"by_the_defects": 35, "by_their_mass_alone": 0.091, "by_their_bonds_alone": 36, "in_the_pure_crystal": 44}, "3 THz": {"by_the_defects": 54, "by_their_mass_alone": 0.1, "by_their_bonds_alone": 57, "in_the_pure_crystal": 70}, "4 THz": {"by_the_defects": 100, "by_their_mass_alone": 0.045, "by_their_bonds_alone": 100, "in_the_pure_crystal": 130}}}, "lowest_resonance": {"frequency_THz": 2.9}, "the_guest's_neighbours": [{"to": "4 Ga", "distance_Å": 2.77, "stretching_constant_eV_per_Å2": 0.4}], "As's_neighbours_in_the_pure_crystal": [{"to": "4 Ga", "distance_Å": 2.46, "stretching_constant_eV_per_Å2": 5.9}], "principal_stiffnesses_against_moving_that_atom_alone_eV_per_Å2": {"Br": [2.6, 2.6, 2.6], "As in the pure crystal": [10.9, 10.9, 10.9]}}}, "agreement": "At 300 K, 1e20 of these defects per cm³ lower the mean conductivity by 41% in r²SCAN, 44% in HSE06 and 38% in PBEsol. So the methods agree closely on the added resistivity, whose largest value is 1.01 times the smallest. Beside that of the As that it replaces, the guest's mean stiffness is 76% lower in r²SCAN, 77% lower in HSE06 and 76% lower in PBEsol. In every method the change of the bonds alone scatters more than that of mass. The lowest resonance is at 2.9 THz in r²SCAN, 2.7 THz in HSE06 and 2.9 THz in PBEsol.", "structure": {"host": {"cell_in_Å": {"r²SCAN": {"a": 5.672}, "HSE06": {"a": 5.667}, "PBEsol": {"a": 5.683}}, "sites_in_r²SCAN": [["Ga", "4a", 0.0, 0.0, 0.0], ["As", "4c", 0.25, 0.25, 0.25]], "starting_structure": "a measured one from the Crystallography Open Database"}, "the_guest's_place_in_r²SCAN_as_fractions_of_the_cell": [0.25, 0.25, 0.25], "nearby_atoms_in_r²SCAN_in_Å_from_the_guest_with_x_along_a_and_y_in_the_plane_of_a_and_b": [["Br", 0.0, 0.0, 0.0], ["Ga", -1.61, -1.61, -1.61], ["Ga", 1.61, 1.61, -1.61], ["Ga", 1.61, -1.61, 1.61], ["Ga", -1.61, 1.61, 1.61], ["As", 2.86, 2.86, 0.03], ["As", -2.86, -2.86, 0.03], ["As", -2.86, 0.03, -2.86], ["As", -0.03, 2.86, -2.86], ["As", 2.86, 0.03, 2.86], ["As", -0.03, -2.86, 2.86], ["As", 2.86, -2.86, -0.03], ["As", 0.03, -2.86, -2.86], ["As", 2.86, -0.03, -2.86], ["As", -2.86, 2.86, -0.03], ["As", -2.86, -0.03, 2.86], ["As", 0.03, 2.86, 2.86]]}, "notes": {"on all the methods": ["These values are for this defect alone, spread at random, with no clusters or precipitates. The higher concentrations may be far more than the crystal can dissolve.", "A charged defect comes with free carriers or with other defects that balance its charge, and their own scattering is left out, as is any heat that carriers conduct. For a shallow dopant, the free carriers can scatter more than the dopant does.", "The charge's pull on the ions is included only within the supercell. In 16 tests in r²SCAN, carrying it on to 11 Å by Coulomb's law typically raised the added resistivity by about 10% (from −4 to +21%), so it's probably a little low here, unless other charges screen that pull. The rates at the lowest frequencies typically rose by half, and at most nearly threefold, while some others fell. In 56 more tests it moved the lowest resonance by over 10% in about a tenth, and at most by a factor of two.", "Spin–orbit coupling is left out.", "In r²SCAN, the added resistivity at 1e20 per cm³ changes by 1.1% without the finest mesh of wavevectors, by relaxation times, and by 3.1% if the second neighbours' own force constants come from the strain alone.", "The pure crystal's own force constants and scattering rates were calculated once beforehand, in 113 core-hours, which the runs below leave out.", "VASP prints its BRMIX warning once in a charged cell's first, rough run, since that starts from neutral atoms' density. That one is harmless."], "on r²SCAN": ["Left free, it lost some of the symmetry of r²SCAN's structure in the small supercell, but gained under 1 meV by that. The single k-point lacks that symmetry too and is the likely cause, so it was relaxed again with the symmetry held, and that is the structure used."]}, "run_times": ["r²SCAN relaxation in VASP, 3 runs (64 to 216 atoms): 498 to 1,065 s each on 32 vCPUs (AMD EPYC, Intel Xeon).", "r²SCAN relaxation in VASP (64 atoms): 217 s on 16 vCPUs (AMD EPYC).", "r²SCAN force constants in VASP (64 atoms): 761 s on 16 vCPUs (Intel Xeon).", "the change in the force constants, and the supercell's stability, 4 runs: 1 to 2 s each on 4 vCPUs (AMD EPYC, Intel Xeon).", "r²SCAN force constants in VASP, 2 runs (216 atoms): 1,407 to 1,616 s each on 32 vCPUs (AMD EPYC, Intel Xeon).", "the T-matrix, and the Boltzmann equation in phono3py, 3 runs: 307 to 537 s each on 16 vCPUs (AMD EPYC, Intel Xeon).", "the scattering's phase shifts, for any resonances, 3 runs: 78 to 104 s each on 16 vCPUs (AMD EPYC, Intel Xeon).", "HSE06 relaxation in VASP (64 atoms): 303 s on 16 vCPUs (AMD EPYC).", "HSE06 force constants in VASP (64 atoms): 1,178 s on 16 vCPUs (AMD EPYC).", "PBEsol relaxation in VASP (64 atoms): 104 s on 16 vCPUs (AMD EPYC).", "PBEsol force constants in VASP (64 atoms): 167 s on 16 vCPUs (AMD EPYC)."]}